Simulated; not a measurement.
{"formula": "Zr3Mo4", "space_group": "I4/mmm", "property": "Bader charges", "method": {"name": "r²SCAN, with Bader's analysis of the density", "program": "our DFT code", "known_error": "In our tests on over 100 crystals, our DFT code's and VASP's mean charges of an element differed by 0.01 e in the median, and by about 0.3 e at most, in perchlorates, where our DFT code's match a calculation with all the electrons."}, "notes": ["Sites are numbered by element in the order of the structure's list, and are given only where an element's atoms differ by 0.05 e or more.", "A Bader charge is not an oxidation state: in a salt it's usually smaller, and in an alloy it also counts how the atoms share the space.", "Our own script averages the atoms' charges, and gives any maximum of the density on a bond between two like atoms of a non-metal or metalloid to those atoms.", "Electrons between the atoms, as in an electride, count as an atom's unless the density has a maximum there."], "values": {"mean_charges_e": {"Zr": 0.8, "Mo": -0.59}, "charges_of_unlike_sites_e": {"Zr1": 1.13, "Zr2": 0.64, "Mo1": -0.62, "Mo2": -0.56}, "mean_basin_volumes_Å3": {"Zr": 17.2, "Mo": 19.3}, "electrons_outside_the_atoms_per_formula_unit": 0.03}, "structure": {"cell": {"a": 3.222, "c": 24.826}, "sites": [["Zr", "2a", 0, 0, 0], ["Zr", "4e", 0, 0, 0.295], ["Mo", "4e", 0, 0, 0.131], ["Mo", "4e", 0, 0, 0.426]], "relaxed_in": "r²SCAN", "starting_structure": "a calculated one from the Alexandria database"}, "ground_state": {"method": "r²SCAN", "program": "our DFT code", "energy_above_hull_meV_per_atom": 96, "magnetic_order": "none"}, "notes_on_the_results": {"notes": ["The density has maxima away from the nuclei, whose 0.03 electrons per formula unit belong to no atom."]}, "run_times": {"this_property": ["Our DFT code, r²SCAN single point with Bader charges (7 atoms, 675 k-points): 22 s on 4 vCPUs (AMD EPYC)."]}}